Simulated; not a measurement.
{"formula": "BiMg2O2(AsO4)", "space_group": "Cmcm", "property": "electric field gradients and quadrupole couplings", "method": {"name": "r²SCAN", "program": "dft", "known_error": "In our tests on 74 crystals, 83 quadrupole couplings of various elements lay typically 10% from the measured ones, and within 25% four times in five, though small ones can be far off."}, "notes": ["The gradients are for atoms at rest. Vzz is the tensor's principal value of largest size. A coupling is the size of eQVzz/h, for the isotope's tabulated quadrupole moment Q (Stone, IAEA, INDC(NDS)-0833, 2021, and for Bi arXiv:2503.19488). A site's number counts its element's sites in the structure's order. The gradients are calculated with harder PAW data than usual, which can change the gradients at elements other than Bi by about a tenth.", "Spin–orbit coupling is left out, which can move the gradients at and beside Bi. In our tests it moved some heavy elements' by next to nothing, and Bi's in Bi₂Se₃ by over half.", "The remaining notes are on the crystal's structure and ground state.", "With spin–orbit coupling a gap in r²SCAN is usually too narrow, so it needn't be nearer the real one than the gap without."], "caution": "Some of these results are doubtful; see the notes after them.", "values": {"sites": {"Bi": {"Vzz_1e21_V_per_m2": -39.1, "asymmetry": 0.24, "Vzz_axis": "along b", "isotope": "209Bi", "quadrupole_coupling_size_MHz": 399, "highest_NQR_line_MHz": 66.1}, "Mg": {"Vzz_1e21_V_per_m2": 1.33, "asymmetry": 0.48, "isotope": "25Mg", "quadrupole_coupling_size_MHz": 6.39, "highest_NQR_line_MHz": 1.84}, "As": {"Vzz_1e21_V_per_m2": -2.17, "asymmetry": 0.72, "isotope": "75As", "quadrupole_coupling_size_MHz": 16.3, "highest_NQR_line_MHz": 8.85}, "O1": {"Vzz_1e21_V_per_m2": 5.12, "asymmetry": 0.85, "isotope": "17O", "quadrupole_coupling_size_MHz": 3.17, "highest_NQR_line_MHz": 0.859}, "O2": {"Vzz_1e21_V_per_m2": 12.3, "asymmetry": 0.17, "isotope": "17O", "quadrupole_coupling_size_MHz": 7.6, "highest_NQR_line_MHz": 2.27}, "O3": {"Vzz_1e21_V_per_m2": 12.5, "asymmetry": 0.17, "isotope": "17O", "quadrupole_coupling_size_MHz": 7.76, "highest_NQR_line_MHz": 2.31}}}, "structure": {"cell": {"a": 7.894, "b": 12.277, "c": 5.399}, "sites": [["Bi", "4c", 0, 0.0931, 0.25], ["Mg", "8g", 0.1952, 0.4081, 0.25], ["As", "4c", 0, 0.6982, 0.25], ["O", "8e", 0.1695, 0, 0], ["O", "8f", 0, 0.3825, 0.0051], ["O", "8g", 0.1759, 0.7729, 0.25]], "relaxed_in": "r²SCAN", "starting_structure": "a calculated one from the Materials Project"}, "ground_state": {"method": "r²SCAN", "program": "dft", "energy_above_hull_meV_per_atom": 12, "magnetic_order": "none"}, "notes_on_the_results": {"notes": ["By Löwdin's projections, Bi's p orbital along the axis of Vzz holds 0.70 electrons, and the two across it 0.52 each on average. These counts move charge from anions to cations, so they compare only between sites with like neighbours, and to about 0.03 electron. So small an imbalance says little about the gradient.", "Where the asymmetry is near 1, Vzz's sign and axis say little.", "The remaining notes are on the crystal's structure and ground state.", "Without spin–orbit coupling, a wide gap in r²SCAN of an oxide of Bi is typically within about 10% of the measured edge of absorption."]}, "run_times": {"this_property": ["r²SCAN single point with electric field gradients (20 atoms, 175 k-points, 800 eV cutoff): 28 s on 4 vCPUs (AMD EPYC).", "r²SCAN single point (20 atoms, 175 k-points): 19 s on 4 vCPUs (AMD EPYC).", "Together these used 3.1 vCPU-minutes."]}}